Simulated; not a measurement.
{"formula": "Mo2AsS2", "space_group": "P2_1/m", "property": "band gap", "method": {"name": "HSE06, without phonons or spin–orbit coupling", "program": "dft", "known_error": "In our tests HSE06 closed several narrow gaps, of up to 0.3 eV, and an optical one of 0.75 eV. A zero can also be false where the real crystal has a lower symmetry."}, "notes": ["The calculation keeps the crystal's symmetry, so it could miss a gap that needs orbitals or charges to order, or atoms to pair."], "structure": {"cell": {"a": 6.323, "b": 3.201, "c": 8.761, "beta": 103.33}, "sites": [["Mo", "2e", 0.1084, 0.25, 0.1228], ["Mo", "2e", 0.3237, 0.25, 0.5139], ["As", "2e", 0.9857, 0.25, 0.6539], ["S", "2e", 0.4974, 0.25, 0.3021], ["S", "2e", 0.7337, 0.25, 0.0168]], "relaxed_in": "r²SCAN", "starting_structure": "a calculated one from the Alexandria database"}, "values": {"band_gap_eV": 0.0}, "ground_state": {"method": "r²SCAN", "program": "dft", "energy_above_hull_meV_per_atom": 42, "band_gap_eV": 0.0, "magnetic_order": "none"}, "run_times": {"this_property": ["HSE06 single point with band energies (10 atoms, 108 k-points, bands at 12 k-points): 28 s on 16 vCPUs (AMD EPYC).", "HSE06 single point (10 atoms, 108 k-points): 20 s on 16 vCPUs (AMD EPYC).", "Together these used 13 vCPU-minutes."]}}